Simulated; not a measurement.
{"formula": "CaSe", "space_group": "Fm-3m", "property": "relaxed structure and ground state", "method": {"name": "PBE", "program": "dft", "in_general": "The crystal is relaxed with density functional theory in a plane-wave PAW code, using PBE, a GGA functional, with spin. DFT starts from a learned potential's guess (PET-MAD or PET-OMat) where that lies near the starting structure, and from the starting structure too where the guess goes far. A few collinear magnetic orders are tried wherever a moment survives, and the relaxation keeps the starting symmetry unless such an order lowers it. All this is at 0 K, for perfectly ordered crystals, without zero-point energy, spin–orbit coupling, a Hubbard U or long-range dispersion forces."}, "values": {"volume_Å3_per_atom": 26.44, "density_g_per_cm3": 3.74, "formation_energy_eV_per_atom": -2.032, "band_gap_eV": 2.08, "least_direct_gap_eV": 2.99, "magnetic_order": "none"}, "structure": {"cell": {"a": 5.959}, "sites": [["Ca", "4a", 0, 0, 0], ["Se", "4b", 0.5, 0.5, 0.5]], "relaxed_in": "PBE", "starting_structure": "a measured one from the Crystallography Open Database", "before_relaxation": {"space_group": "Fm-3m", "cell": {"a": 5.91}, "sites": [["Ca", "4a", 0, 0, 0], ["Se", "4b", 0.5, 0.5, 0.5]]}}, "measured": ["Measured at an unlisted temperature: a = 5.910 Å (Wyckoff, Crystal Structures, volume 1, 1963; COD 9008607). That cell is probably in the old kX units, and so may be 0.2% too short. The relaxed volume is 2.5% larger."], "notes_on_the_results": {"notes": ["Relaxed CaSe: space group Fm-3m, 2 atoms in the primitive cell, 26.44 Å³ per atom, 3.74 g/cm³", "Neighbours: Ca has 6 Se at 2.98 Å [CaSe₆ octahedron]. Se has 6 Ca at 2.98 Å.", "Formation energy: −2.032 eV per atom, from fcc Ca (space group Fm-3m) and trigonal Se (space group P3_121).", "Magnetism: no moments survive from a start with parallel spins.", "Band gap (PBE): 2.08 eV, indirect, from Γ to X. The least direct gap is 2.99 eV, at X."]}, "run_times": {"this_calculation": ["The learned potential PET-MAD, first guess at the structure, which DFT may not use (2 atoms): 12 s on 4 vCPUs (Intel Xeon).", "PBE single point, 2 runs (2 atoms): 1 s (6×6×6 k-mesh, spin-polarised) and 2 s (9×9×9 k-mesh) on 4 vCPUs (Intel Xeon).", "PBE relaxation (2 atoms, 6×6×6 k-mesh, 4 steps): 2 s on 4 vCPUs (Intel Xeon).", "PBE single point with band energies, 2 runs (2 atoms, 6×6×6 k-mesh): 1 s (bands at 6 k-points) and 2 s (bands at 46 k-points) on 4 vCPUs (Intel Xeon).", "Together these used 80 vCPU-seconds."]}}